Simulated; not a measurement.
{"formula": "NaSmGeO4", "space_group": "Pnma", "property": "band gap", "method": {"name": "HSE06, without phonons or spin–orbit coupling", "program": "our DFT code"}, "notes": ["Real 4f levels can lie within the gap, and absorb light below it.", "Coordinates of k are in the reciprocal axes of the conventional cell.", "The remaining notes are on the crystal's structure and ground state.", "Sm is calculated as trivalent, with its 4f electrons held in the core, so their moment and levels are left out. Its PAW file is pslibrary's, regenerated with an added f projector that was set by agreement with VASP.", "Sm's empty 4f level may really lie below the conduction band, and narrow the gap."], "values": {"band_gap_eV": 5.38, "gap_type": "indirect", "valence_top_at": "zone-boundary point k = (0.5, 0, 0.5)", "conduction_bottom_at": "Γ", "least_direct_gap_eV": 5.54, "least_direct_gap_at": "Γ"}, "structure": {"cell": {"a": 11.617, "b": 6.585, "c": 5.307}, "sites": [["Na", "4a", 0, 0, 0], ["Sm", "4c", 0.2214, 0.25, 0.5008], ["Ge", "4c", 0.4053, 0.25, 0.0615], ["O", "4c", 0.0444, 0.25, 0.3147], ["O", "4c", 0.393, 0.25, 0.7366], ["O", "8d", 0.1699, 0.5456, 0.7102]], "relaxed_in": "r²SCAN", "starting_structure": "a calculated one from the Materials Project"}, "ground_state": {"method": "r²SCAN", "program": "our DFT code", "energy_above_hull_meV_per_atom": 0, "band_gap_eV": 4.27, "magnetic_order_without_4f_moments": "none"}, "notes_on_the_results": {"on_the_method": {"known_error": "In our tests on crystals other than halides to which it gave 4 to 6 eV, HSE06 missed 14 measured band gaps by 0.4 eV on average, nearly always too narrow, and 28 edges of absorption by as much, either way."}}, "run_times": {"this_property": ["Our DFT code, HSE06 single point with band energies (28 atoms, 18 k-points, bands at 6 k-points): 3.1 min on 16 vCPUs (AMD EPYC)."]}}